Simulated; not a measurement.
{"formula": "YMg4Ag2", "space_group": "P4_2/mnm", "property": "orbital make-up of the electronic states", "method": {"name": "r²SCAN, with Löwdin's projections of the states", "program": "our DFT code", "known_error": "In our tests on 61 crystals, our DFT code and VASP agreed within 0.05 eV on a centre and 1 point on a share nine times in ten, but another choice of orbitals often changes a share by 10 to 60% of itself, and typically moves a centre by 0.1 eV, or by 0.3 for an early metal's d and 0.7 for a metal's p."}, "notes": ["Our DFT code projects the states on free atoms' orbitals, made orthogonal by Löwdin's method, and our own script averages over energy, so counts and shares are approximate.", "A shell's centre is the mean energy of the middle 80% of its filled states, over all its element's atoms, and its marks are the means around their 10% and 90% points. Its count includes its share of the bonds, so a formally empty shell has one too.", "Energies are from the Fermi level, and states are counted down to −12 eV, or −17 for Y 4d. A shell may have gaps between its marks, so its centre is a mean and needn't be a level. Weight in a distant band can pull a mark far out, and the centre too.", "Densities of states are of both spins, and are converged to about 5%, except beside narrow peaks and in dips. Those at the Fermi level are averaged over about 0.1 eV, so beside a steep edge they take in its tail.", "The d shell of Y is wide enough to take in part of the neighbours' states, so its weight in the filled states and at the Fermi level can be too high."], "caution": "Some of these results are doubtful; see the notes after them.", "structure": {"cell": {"a": 8.261, "c": 4.497}, "sites": [["Y", "2a", 0, 0, 0], ["Mg", "8i", 0.1614, 0.5898, 0], ["Ag", "4f", 0.2807, 0.2807, 0]], "relaxed_in": "r²SCAN", "starting_structure": "a calculated one from the Alexandria database"}, "values": {"filled_shells": {"Y 4d": {"electrons_per_atom": 2.3, "centre_eV": -1.56, "lower_mark_eV": -4.8, "upper_mark_eV": -0.2}, "Ag 4d": {"electrons_per_atom": 9.9, "centre_eV": -5.41, "lower_mark_eV": -5.7, "upper_mark_eV": -5.1}}, "states_at_the_fermi_level_per_eV_per_atom": 0.54, "mean_states_per_eV_per_atom_in_ranges_from_the_fermi_level": {"−1.5 to 0 eV": 0.44, "−0.3 to 0 eV": 0.5, "0 to 0.3 eV": 0.6, "0 to 1.5 eV": 0.52}, "shares_at_the_fermi_level_percent": {"Y 4d": 41, "Ag 4d": 2, "the rest": 57}, "states_at_the_fermi_level_per_eV_per_atom_of_its_element": {"Y 4d": 1.54, "Ag 4d": 0.032}}, "ground_state": {"method": "r²SCAN", "program": "our DFT code", "energy_above_hull_meV_per_atom": 31, "magnetic_order": "none"}, "notes_on_the_results": {"notes": ["Within 1.5 eV of the Fermi level the density of states, per eV and atom and averaged over about 0.1 eV, is highest (0.62) at +0.70 eV. Within 1.5 eV of the Fermi level it is lowest (0.35) at −1.30 eV.", "The rest of the states lies in shells that aren't named, such as most elements' outer s, or in no orbital, as between the atoms. At the Fermi level it is so large that the named shells are a poor description. Most metals' empty p shells aren't projected on, so their neighbours' counts and shares take in part of that weight."]}, "run_times": {"this_property": ["Our DFT code, r²SCAN single point with density of states (14 atoms, 200 k-points, 960-point k-mesh for the density of states): 26 s on 16 vCPUs (AMD EPYC)."]}}